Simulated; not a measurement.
{"formula": "Ba2Ru2P2N", "space_group": "C2/m", "property": "plasma frequency and Fermi velocity", "method": {"name": "r²SCAN", "program": "The DFT code and BoltzTraP2 26.3.1", "known_error": "In our tests on 28 metals, its plasma frequencies missed the measured ones by 13% in the median and were mostly too high, most of all in the magnets Fe and FeSn, at 1.7 and 2.6 times the measured."}, "notes": ["BoltzTraP2 interpolated the bands from 1130 irreducible k-points. The sums over the Fermi surface are at 300 K, without spin–orbit coupling. The plasma frequency is Drude's, unscreened. All electrons are taken to have one mean free path λ, which isn't calculated. Correlations that make electrons heavier are left out."], "structure": {"cell": {"a": 11.544, "b": 3.962, "c": 7.48, "beta": 122.98}, "sites": [["Ba", "4i", 0.4368, 0, 0.677], ["Ru", "4i", 0.1833, 0, 0.0596], ["P", "4i", 0.2015, 0, 0.765], ["N", "2a", 0, 0, 0]], "relaxed_in": "r²SCAN", "starting_structure": "a calculated one from the Alexandria database"}, "values": {"plasma_frequency_eV": 2.69, "rms_fermi_velocity_1e5_m_per_s": 3.72, "resistivity_times_mean_free_path_1e-16_ohm_m2": 27.1, "lowest_plasma_frequency_eV": 1.65, "highest_plasma_frequency_eV": 3.18, "resistivity_times_mean_free_path_along_best_axis_1e-16_ohm_m2": 20.0, "resistivity_times_mean_free_path_along_worst_axis_1e-16_ohm_m2": 62.4}, "ground_state": {"method": "r²SCAN", "program": "dft", "energy_above_hull_meV_per_atom": 88, "magnetic_order": "none"}, "notes_on_the_results": {"notes": ["The plasma frequency is 3.18 eV at 6° from the normal to the bc plane, 2.99 along b and 1.65 at 6° from c, with a root mean square of 2.69. On their own k-mesh, these sums have 0.41 states per eV and atom at the Fermi level.", "The resistivity times λ is 20.0 × 10⁻¹⁶ Ω m² at 10° from the normal to the bc plane, 22.5 along b and 62.4 at 10° from c, with a harmonic mean of 27.1."]}, "run_times": {"this_property": ["r²SCAN single point with band energies, 5 runs (7 atoms, 320 k-points): from 8 s (bands at 320 k-points) to 17 s (bands at 1,130 k-points) on 16 vCPUs (AMD EPYC), summing to 54 s.", "BoltzTraP2, band interpolation and Boltzmann transport, 3 runs (7 atoms, 5 bands): from 3 s (148 irreducible k-points) to 8 s (1,130 irreducible k-points) on 4 vCPUs (AMD EPYC), summing to 15 s.", "Together these used 15 vCPU-minutes."]}}